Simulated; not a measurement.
{"formula": "CoGe4", "space_group": "I4/mmm", "property": "optical response and colour of a metal", "method": {"name": "r²SCAN", "program": "dft", "known_error": "In our tests on 21 metals, its reflectance near 633 nm missed the measured one by 4 percentage points in the median, but by 19 to 28 in copper, TiN and AuAl₂, and in an earlier test by 38 in VN."}, "notes": ["The spectrum is that of independent particles, without local fields or spin–orbit coupling. The free electrons' damping isn't calculated, but taken as 0.1 eV. The transitions between bands are smeared by 0.1 eV, and their lifetimes, which would smooth peaks and dips, are left out.", "A reflectance is a flat surface's at normal incidence, and the colour is that of its mirror reflection in daylight. They and ε are means over polarisations. The film is free-standing and has that mean ε, and the sunlight is AM1.5G. The sphere is far smaller than the wavelength, and a value for a range is a mean over photon energy. The dip is the lowest clear local minimum from 390 to 750 nm, and its place is only rough.", "The lowest plasmon is taken as the first energy at which ε₁ rises through zero with an ε₂ under 2, or under 5 if that zero is sharp. The strongest peak of energy loss can lie far higher. Over 8 eV ε₁ often grazes zero, so the plasmon can be many eV wide, and another zero could have counted. Its energy hasn't been tested against measurement.", "The remaining notes are on the crystal's structure and ground state.", "r²SCAN puts the magnetic metals Cr, Fe and Co too low in energy beside many of their compounds, so one that has been made can seem unstable, most of all where that element is among its competing phases."], "caution": "The crystal's structure or ground state is in some doubt; see the notes after the results.", "values": {"unscreened_plasma_energy_of_free_electrons_eV": 5.17, "least_unscreened_plasma_energy_over_polarisations_eV": 4.35, "polarisation_of_plasmon_and_onset": "across c", "lowest_plasmon_eV": 18.11, "interband_onset_eV": null, "reflectance_percent": {"450 nm": 54, "550 nm": 54, "633 nm": 51, "650 nm": 51}, "permittivity_at_633_nm": {"ε1": 5.7, "ε2": 20}, "dip_in_reflectance": {"wavelength_nm": 630, "reflectance_percent": 51}, "interband_ε2": {"0.5 eV": 60, "0.75 eV": 49, "1 eV": 49, "1.25 eV": 35, "1.5 eV": 24, "2 eV": 21, "3 eV": 31, "5 eV": 8.0}, "colour_CIELAB": {"L*": 78, "a*": -1, "b*": -2, "C*": 2}, "sunlight_absorbed_by_an_opaque_piece_percent": 38, "daylight_through_a_10_nm_film_percent": 18, "width_of_hyperbolic_range_eV": 0.0, "absorption_of_a_small_sphere_in_water_um2_per_um3": {"400 to 700 nm": 9.5, "700 to 1350 nm": 4.4}, "mean_interband_ε2_from_800_to_2500_nm": 43}, "structure": {"cell": {"a": 3.931, "c": 10.703}, "sites": [["Co", "2a", 0, 0, 0], ["Ge", "8g", 0, 0.5, 0.1319]], "relaxed_in": "r²SCAN", "starting_structure": "a guess, made by putting other elements into a structure that a learned potential had relaxed, and scaling its cell"}, "ground_state": {"method": "r²SCAN", "program": "dft", "energy_above_hull_meV_per_atom": 147, "magnetic_order": "none"}, "notes_on_the_results": {"notes": ["The free electrons' plasma energy is 5.17 eV (5.5 across c and 4.3 along c). The plasmon is given for light polarised across c, where the crystal conducts best. That polarisation's ε₁ first rises through zero at 1.87 eV, but with an ε₂ of 16 that is too damped to count as a plasmon. The lowest zero that is sharp, or has little loss, is the plasmon at 18.11 eV.", "Up to 8 eV, the mean ε₂ of the transitions between bands has a local peak of 31 at 3.0 eV. For light polarised across c, the ε₂ of the transitions between bands is already over 1 at 0.3 eV, the lowest energy that is looked at, so no onset is given. A clear window, in which it stays under 1 just above the plasmon, is looked for only where the plasmon lies under 5 eV.", "At 633 nm, depending on the polarisation, it reflects 49% across c and 54% along c, a contrast of 6 points by the unrounded values.", "The absorption of a small sphere of it in water has no strong, clear peak between 0.5 and 5 eV, but rises to 51 μm² per μm³ by 5 eV. The sphere's plasmon needs ε₁ near −3.5 and a small ε₂.", "From 0.88 eV to 1.87 eV, ε₁ is negative for one polarisation and positive for another, and that is the widest of several such stretches. But to count as hyperbolic it has to be larger in size than ε₂ in both, and no such range is 0.05 eV wide. Within that stretch it comes nearest at 1.53 eV, where ε is −15 + 22i across c and 12 + 28i along c.", "The remaining notes are on the crystal's structure and ground state.", "The crystal's relaxation moved far from the starting structure.", "The crystal's relaxation began in space group Ccce with 10 atoms in the primitive cell, and ended within 0.03 Å of the higher symmetry of space group I4/mmm.", "Another structure of this formula, one built by analogy in space group P3_121, lies 6 meV per atom below the crystal."]}, "run_times": {"this_property": ["r²SCAN single point with independent-particle optics (5 atoms, 720 k-points, 31 empty bands): 24 min on 4 vCPUs (AMD EPYC)."]}}